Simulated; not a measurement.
{"formula": "GdGa", "space_group": "Cmcm", "property": "optical response and colour of a metal", "method": {"name": "r²SCAN", "program": "dft", "known_error": "In our tests on 21 metals, its reflectance near 633 nm missed the measured one by 4 percentage points in the median, but by 19 to 28 in copper, TiN and AuAl₂, and in an earlier test by 38 in VN."}, "notes": ["The spectrum is that of independent particles, without local fields or spin–orbit coupling. The free electrons' damping isn't calculated, but taken as 0.1 eV. The transitions between bands are smeared by 0.1 eV, and their lifetimes, which would smooth peaks and dips, are left out.", "A reflectance is a flat surface's at normal incidence, and the colour is that of its mirror reflection in daylight. They and ε are means over polarisations. The film is free-standing and has that mean ε, and the sunlight is AM1.5G. The sphere is far smaller than the wavelength, and a value for a range is a mean over photon energy.", "These are the figures of the magnetic order that is given, and can change much with that order. The plasma energy and colour can be far off if the moments are false. r²SCAN misplaces the f levels of Gd, so the transitions from or to them are unreliable.", "The lowest plasmon is taken as the first energy at which ε₁ rises through zero with an ε₂ under 2, or under 5 if that zero is sharp. The strongest peak of energy loss can lie far higher. Over 8 eV ε₁ often grazes zero, so the plasmon can be many eV wide, and another zero could have counted. Its energy hasn't been tested against measurement.", "The remaining notes are on the crystal's structure and ground state.", "r²SCAN can choose the wrong magnetic order in a metal."], "caution": "The crystal's structure or ground state is in some doubt; see the notes after the results.", "structure": {"cell": {"a": 4.252, "b": 11.096, "c": 4.137}, "sites": [["Gd", "4c", 0, 0.1442, 0.25], ["Ga", "4c", 0, 0.4304, 0.25]], "relaxed_in": "r²SCAN", "starting_structure": "a calculated one from the Materials Project"}, "values": {"unscreened_plasma_energy_of_free_electrons_eV": 3.41, "least_unscreened_plasma_energy_over_polarisations_eV": 2.75, "polarisation_of_plasmon_and_onset": "along c", "lowest_plasmon_eV": 13.16, "interband_onset_eV": null, "reflectance_percent": {"450 nm": 41, "550 nm": 40, "633 nm": 44, "650 nm": 45}, "permittivity_at_633_nm": {"ε1": 2.0, "ε2": 13}, "interband_ε2": {"0.5 eV": 21, "0.75 eV": 18, "1 eV": 17, "1.25 eV": 17, "1.5 eV": 18, "2 eV": 13, "3 eV": 10, "5 eV": 10}, "colour_CIELAB": {"L*": 70, "a*": 3, "b*": 0, "C*": 3}, "sunlight_absorbed_by_an_opaque_piece_percent": 53, "daylight_through_a_10_nm_film_percent": 36, "width_of_hyperbolic_range_eV": 0.0, "absorption_of_a_small_sphere_in_water_um2_per_um3": {"400 to 700 nm": 17, "700 to 1350 nm": 6.9}, "mean_interband_ε2_from_800_to_2500_nm": 18}, "ground_state": {"method": "r²SCAN", "program": "dft", "energy_above_hull_meV_per_atom": 0, "magnetic_order": "ferromagnetic"}, "notes_on_the_results": {"notes": ["The free electrons' plasma energy is 3.41 eV (3.4 along a, 2.8 along b and 3.9 along c). The plasmon is given for light polarised along c, where the crystal conducts best. That polarisation's ε₁ first rises through zero at 0.83 eV, but with an ε₂ of 21 that is too damped to count as a plasmon. The lowest zero that is sharp, or has little loss, is the plasmon at 13.16 eV.", "For light polarised along c, the ε₂ of the transitions between bands is already over 1 at 0.3 eV, the lowest energy that is looked at, so no onset is given. A clear window, in which it stays under 1 just above the plasmon, is looked for only where the plasmon lies under 5 eV.", "At 633 nm, depending on the polarisation, it reflects 39% along a, 47% along b and 47% along c, a contrast of 9 points by the unrounded values.", "The absorption of a small sphere of it in water has no strong, clear peak between 0.5 and 5 eV, but rises to 46 μm² per μm³ by 5 eV. The sphere's plasmon needs ε₁ near −3.5 and a small ε₂.", "From 4.79 eV to 5.22 eV, ε₁ is negative for one polarisation and positive for another, and that is the widest of several such stretches. But to count as hyperbolic it has to be larger in size than ε₂ in both, and no such range is 0.05 eV wide. Within that stretch it comes nearest at 5.11 eV, where ε is 0.98 + 10i along a, −0.25 + 9.3i along b and −1.1 + 11i along c.", "The remaining notes are on the crystal's structure and ground state.", "Learned potentials relaxed some other structures of this formula and put them higher, and DFT didn't calculate them, so one may still be lower."]}, "run_times": {"this_property": ["r²SCAN single point with independent-particle optics (4 atoms, 2,048 k-points, 52 empty bands, spin-polarised): 5.0 min on 16 vCPUs (AMD EPYC)."]}}